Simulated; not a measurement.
{"property": "binding energies and charge levels of a defect pair", "host": "wurtzite GaN", "formula": "GaN", "space_group": "P6_3mc", "defect": "a vacancy of N next to an interstitial H", "symbol": "v_N–H_i", "method": "The defects' values and the gaps are calculated by DFT, and not measured. The main ones are the hybrid HSE06's, with r²SCAN's beside them where those were obtained. The program is the DFT code, a plane-wave PAW code, at 420 eV, with one mean-value k-point in each supercell. In every functional the cell is held at r²SCAN's lattice, and the host's sites and the distances between them are r²SCAN's. At each charge r²SCAN relaxed many starts in the small cell (sites, bonds made or broken, spins and random moves), and the best of those in the main cell. HSE06 then relaxed the best few at the charges that might be stable, with further starts where a carrier might settle on one atom. Charged cells have Kumagai and Oba's correction (Phys. Rev. B 89, 195205), by our own code, with the static permittivity. Band edges are the perfect crystal's in the same functional, a hybrid's from a coarse mesh plus r²SCAN's change to a fine one, and they aren't shifted to the measured gap. As a check of the size, r²SCAN's lowest structures were relaxed again in the large cell. There is no spin–orbit coupling, dispersion term or vibrational energy. Each run's spin is collinear and fixed. Open shells with no net spin were tried only on dangling bonds in a covalent crystal, or where some moments had turned over by themselves. Holes on separate anions were mostly tried only with parallel spins, so their net spin is undecided.", "known_error": "Against 60 measured levels of pairs, most of them in Si and none a deep one in an oxide, this method's HSE06 missed by 0.09 eV on average and by at most 0.42, so close levels or spins may be in the wrong order, and 14 of the 60 came out metastable or at or beyond a band's edge. Against 18 measured binding energies HSE06 missed by 0.21 eV on average and by at most 0.74, nearly always binding too strongly. Other functionals' values weren't checked against measurements. Levels in wide-gap oxides and nitrides are probably less sure, since they move with the share of exact exchange. The large cell moved about 95% of r²SCAN's levels and bindings by 0.09 eV or less, though it tends to move a layered host's further. Searching 61 defects again, with three times the random moves, found a lower state in HSE06 for 5 of them, by 0.2 to 0.5 eV, and at 7 of 183 stable charges.", "definitions": "The two parts are nearest neighbours of their kinds of site, and an interstitial lies beside its partner or on an atom beside it. A binding energy is the separate parts' energy less the pair's, so it's positive where they attract. At a fixed charge the parts share it in the cheapest way that their counted states allow, which may leave a hole (h⁺) or an electron (e⁻) to the crystal. At a given Fermi level each has its own stable charge, and electrons come and go at that level. A neutral defect is the lowest of its neutral state and its charged ones with their carriers given to the crystal, at the band's edge or self-trapped. Each charge has the lowest sites, shape and spin that were found for it, so a level may join states on unlike sites. Levels are thermodynamic. Stable charges, structures and unlabelled values are HSE06's. A level at or just beyond an edge is of a localised state, and may lie inside the real gap, above all where HSE06's is too narrow. Another functional's values are for the same charges, from its own valence band, and may lie outside its own gap. They're left out where no such state was obtained in it, or its lowest isn't counted. A state isn't counted if a carrier has over 30% of its weight spread on the far half of the atoms, so shallow, hydrogen-like levels are missing, and such a donor or acceptor shows as charged across the gap. Nor is one in which the host breaks down at an extreme charge, by joining its anions with more holes than the parts bring or by further atoms leaving their sites, though most that have a milder charge's shape do count, as do most pairs with v_O at +2. Such states weren't searched in full. A state's energy is its cell's less the perfect cell's, with its electrons exchanged at the valence band's top and no reservoir for its atoms. Its nearest atoms are in Å from its middle. An atom's moment is the spin in its share of the cell, which can be a neighbour's dangling bond's. A small v is a vacancy.", "notes_with_values_in_HSE06_unless_they_name_another_method": ["Some of these results are doubtful; see the notes after them."], "band_gap_eV": {"HSE06": 3.2, "r2SCAN": 2.35}, "binding_energies": {"at_fixed_charge": [{"reaction": "v_N(+1) + H_i(+1) → v_N–H_i(+2)", "binding_eV": {"HSE06": 0.8, "r2SCAN": 0.85, "r2SCAN_in_the_large_cell": 0.86}}, {"reaction": "v_N(+1) + H_i(-1) → v_N–H_i(0)", "binding_eV": {"HSE06": 1.89, "r2SCAN": 1.94, "r2SCAN_in_the_large_cell": 1.94}}], "by_fermi_level_in_HSE06": [{"fermi_level": "the valence band's top", "reaction": "v_N(+3) + H_i(+1) + 2 e⁻ → v_N–H_i(+2)", "binding_eV": {"HSE06": -0.06}}, {"fermi_level": "mid-gap", "reaction": "v_N(+1) + H_i(+1) → v_N–H_i(+2)", "binding_eV": {"HSE06": 0.8}}, {"fermi_level": "the conduction band's bottom", "reaction": "v_N(0) + H_i(-1) → v_N–H_i(0) + e⁻", "binding_eV": {"HSE06": 1.78}}], "between_neutral_defects_in_HSE06": {"binding_eV": {"HSE06": 2.51}, "with_their_carriers_in_the_crystal": ["H_i(+1)"]}}, "stable_charges_in_HSE06": [2, 0], "charge_transition_levels": [{"transition": "(+2/0)", "above_valence_band_eV": {"HSE06": 2.28, "r2SCAN": 1.67, "r2SCAN_in_the_large_cell": 1.68}, "below_conduction_band_in_HSE06_eV": 0.91}], "levels_of_metastable_charges_between": [{"transition": "(+2/+1)", "above_valence_band_eV": {"HSE06": 2.51, "r2SCAN": 1.85}, "below_conduction_band_in_HSE06_eV": 0.68}, {"transition": "(+1/0)", "above_valence_band_eV": {"HSE06": 2.05, "r2SCAN": 1.49}, "below_conduction_band_in_HSE06_eV": 1.14}], "parts_alone": {"v_N": {"stable_charges_in_HSE06": [3, 1, 0], "charge_transition_levels": [{"transition": "(+3/+1)", "above_valence_band_eV": {"HSE06": 0.43, "r2SCAN": -0.14, "r2SCAN_in_the_large_cell": -0.13}, "below_conduction_band_in_HSE06_eV": 2.77}, {"transition": "(+1/0)", "above_valence_band_eV": {"HSE06": 3.09, "r2SCAN": 2.42, "r2SCAN_in_the_large_cell": 2.42}, "below_conduction_band_in_HSE06_eV": 0.11}], "levels_of_metastable_charges_between": [{"transition": "(+3/+2)", "above_valence_band_eV": {"HSE06": 0.47, "r2SCAN": -0.13, "r2SCAN_in_the_large_cell": -0.11}, "below_conduction_band_in_HSE06_eV": 2.73}, {"transition": "(+2/+1)", "above_valence_band_eV": {"HSE06": 0.38, "r2SCAN": -0.15, "r2SCAN_in_the_large_cell": -0.14}, "below_conduction_band_in_HSE06_eV": 2.81}], "levels_at_or_just_beyond_an_edge_in_HSE06": [{"transition": "(0/-1)", "above_valence_band_eV": {"HSE06": 3.19, "r2SCAN": 2.61, "r2SCAN_in_the_large_cell": 2.61}, "below_conduction_band_in_HSE06_eV": 0.01}]}, "H_i": {"stable_charges_in_HSE06": [1, -1], "charge_transition_levels": [{"transition": "(+1/-1)", "above_valence_band_eV": {"HSE06": 2.83, "r2SCAN": 2.22, "r2SCAN_in_the_large_cell": 2.22}, "below_conduction_band_in_HSE06_eV": 0.37}], "levels_of_metastable_charges_between": [{"transition": "(0/-1)", "above_valence_band_eV": {"HSE06": 2.01, "r2SCAN": 1.48}, "below_conduction_band_in_HSE06_eV": 1.18}]}}, "states": [{"method": "HSE06", "charge": 4, "stable_for_fermi_levels_eV": null, "net_spin_μB": 0, "structure": "One H lies between the sites, with 1 N at 1.02 Å. A 4-fold site of N is empty, 1.98 Å from the H. Of the host's other atoms, these have drawn together: Ga–N from 3.23 to 2.28 Å. Of the host's other atoms, these have drawn apart: Ga–N from 1.95 to 2.67 Å.", "energy_eV": {"HSE06": 368.418}, "of_which_Kumagai_Oba_correction_eV": 2.262}, {"method": "HSE06", "charge": 2, "stable_for_fermi_levels_eV": [0.0, 2.28], "net_spin_μB": 0, "structure": "One H lies on a 4-fold site of N, with 4 Ga at 2.08 to 2.46 Å.", "energy_eV": {"HSE06": 367.611}, "of_which_Kumagai_Oba_correction_eV": 0.581, "nearest_atoms": ["H 0.00 -0.01 0.07", "Ga -1.74 -1.00 0.63", "Ga 1.75 -1.00 0.63", "Ga 0.00 2.03 0.64", "Ga 0.00 0.01 -2.38"]}, {"method": "HSE06", "charge": 1, "stable_for_fermi_levels_eV": null, "net_spin_μB": 1, "structure": "One H lies between the sites, with 2 Ga at 1.78 to 1.79 Å. A 4-fold site of N is empty, 0.67 Å from the H. Its largest moments, in μB, are 0.22 on Ga, 0.21 on Ga and 0.16 on H.", "energy_eV": {"HSE06": 370.124}, "of_which_Kumagai_Oba_correction_eV": 0.13}, {"method": "HSE06", "charge": 0, "stable_for_fermi_levels_eV": [2.28, 3.2], "net_spin_μB": 0, "structure": "One H lies between the sites, with 2 Ga at 1.68 Å. A 4-fold site of N is empty, 1.21 Å from the H.", "energy_eV": {"HSE06": 372.179}, "of_which_Kumagai_Oba_correction_eV": 0, "nearest_atoms": ["H 0.00 -0.50 0.34", "Ga 1.68 -0.56 0.40", "Ga -1.67 -0.56 0.40", "Ga 0.00 2.25 0.07", "Ga 0.00 0.68 -2.15", "N 1.63 -2.33 -0.35", "N -1.62 -2.33 -0.35", "N 1.63 -0.44 2.32", "N -1.63 -0.44 2.32", "Ga 0.00 -3.19 0.30", "Ga 0.00 0.48 2.88"], "next_state_found": {"method": "HSE06", "higher_by_eV": {"HSE06": 0.06}, "net_spin_μB": 0, "structure": "One H lies between the sites, with 2 Ga at 1.68 to 1.71 Å. A 4-fold site of N is empty, 0.99 Å from the H."}}, {"method": "HSE06", "charge": -1, "stable_for_fermi_levels_eV": null, "net_spin_μB": 1, "structure": "One H lies between the sites, with 2 Ga at 1.65 to 1.66 Å. A 4-fold site of N is empty, 1.15 Å from the H. Of the host's other atoms, these have drawn together: Ga–Ga from 3.18 to 2.65 Å. Its largest moments, in μB, are 0.17 on Ga, 0.16 on Ga and 0.10 on H.", "energy_eV": {"HSE06": 375.868}, "of_which_Kumagai_Oba_correction_eV": 0.193}], "search": {"charges_tried": [-2, -1, 0, 1, 2, 3, 4, 5, 6], "r2SCAN_relaxations_in_the_small_cell": 493, "r2SCAN_relaxations_in_the_main_cell": 50, "HSE06_relaxations": 15}, "host_crystal": {"lattice": "relaxed in r²SCAN", "primitive_cell_Å": ["3.1830 0.0000 0.0000", "-1.5915 2.7566 0.0000", "0.0000 0.0000 5.1833"], "atoms_Å": ["Ga 0.0000 1.8377 0.0001", "Ga 1.5915 0.9189 2.5917", "N 0.0000 1.8377 1.9530", "N 1.5915 0.9189 4.5447"], "static_permittivity_in_r2SCAN_xx_yy_zz": [9.6, 9.6, 10.6], "supercells": {"small": {"atoms": 72, "nearest_image_Å": 9.9}, "main": {"atoms": 156, "nearest_image_Å": 12.6, "matrix": [[3, -1, 1], [-2, -3, 2], [1, -2, -2]], "k_point": [0.23, 0.27, 0.25]}, "large": {"atoms": 312, "nearest_image_Å": 16.4}}}, "notes_on_the_results": {"notes_with_values_in_HSE06_unless_they_name_another_method": ["v_N–H_i(+2) is simply that atom on the vacancy's site."]}, "run_times": ["search of many r²SCAN relaxations, four at a time, in the small cell, 14 runs (71 to 73 atoms): 662 to 1,285 s each on 16 vCPUs (AMD EPYC).", "r²SCAN relaxation, in the main cell, 51 runs: 49 to 335 s each on 8 vCPUs (AMD EPYC).", "HSE06 band edges, in the primitive cell (4 atoms): 11 s on 32 vCPUs (AMD EPYC).", "r²SCAN band edges, in the primitive cell, 2 runs (4 atoms): 6 to 9 s each on 32 vCPUs (AMD EPYC).", "HSE06 relaxation, in the main cell, 16 runs: 6 to 19 s each on one H100.", "r²SCAN relaxation, in the large cell: 58 s on 32 vCPUs (AMD EPYC).", "r²SCAN relaxation, in the large cell, 3 runs: 6 to 7 s each on one H100."]}